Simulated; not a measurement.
{"formula": "BaPd4Bi12", "space_group": "Im-3", "property": "optical response and colour of a metal", "method": {"name": "r²SCAN+rVV10", "program": "dft", "known_error": "In our tests on 21 metals, its reflectance near 633 nm missed the measured one by 4 percentage points in the median, but by 19 to 28 in copper, TiN and AuAl₂, and in an earlier test by 38 in VN."}, "notes": ["The spectrum is that of independent particles, without local fields or spin–orbit coupling. The free electrons' damping isn't calculated, but taken as 0.1 eV. The transitions between bands are smeared by 0.1 eV, and their lifetimes, which would smooth peaks and dips, are left out.", "A reflectance is a flat surface's at normal incidence, and the colour is that of its mirror reflection in daylight. They and ε are means over polarisations. The film is free-standing and has that mean ε, and the sunlight is AM1.5G. The sphere is far smaller than the wavelength, and a value for a range is a mean over photon energy.", "The lowest plasmon is taken as the first energy at which ε₁ rises through zero with an ε₂ under 2, or under 5 if that zero is sharp. The strongest peak of energy loss can lie far higher. Over 8 eV ε₁ often grazes zero, so the plasmon can be many eV wide, and another zero could have counted. Its energy hasn't been tested against measurement."], "structure": {"cell": {"a": 9.919}, "sites": [["Ba", "2a", 0, 0, 0], ["Pd", "8c", 0.25, 0.25, 0.25], ["Bi", "24g", 0, 0.1601, 0.3417]], "relaxed_in": "r²SCAN+rVV10", "starting_structure": "a calculated one from the Alexandria database"}, "values": {"unscreened_plasma_energy_of_free_electrons_eV": 3.94, "lowest_plasmon_eV": 12.22, "interband_onset_eV": null, "reflectance_percent": {"450 nm": 60, "550 nm": 62, "633 nm": 67, "650 nm": 67}, "permittivity_at_633_nm": {"ε1": -12, "ε2": 23}, "interband_ε2": {"0.5 eV": 92, "0.75 eV": 48, "1 eV": 35, "1.25 eV": 34, "1.5 eV": 40, "2 eV": 22, "3 eV": 13, "5 eV": 5.1}, "plasmonic_quality_−ε1/ε2_at_633_nm": 0.49, "colour_CIELAB": {"L*": 83, "a*": 3, "b*": 3, "C*": 4}, "sunlight_absorbed_by_an_opaque_piece_percent": 34, "daylight_through_a_10_nm_film_percent": 22, "absorption_of_a_small_sphere_in_water_um2_per_um3": {"400 to 700 nm": 15, "700 to 1350 nm": 3.9}, "mean_interband_ε2_from_800_to_2500_nm": 45}, "ground_state": {"method": "r²SCAN+rVV10", "program": "dft", "energy_above_hull_meV_per_atom": 6, "magnetic_order": "none"}, "notes_on_the_results": {"notes": ["With the transitions between bands, the lowest plasmon lies at 12.22 eV, where the mean ε₁ rises through zero and ε₂, with the free electrons' part, is 1.0.", "The mean ε₂ of the transitions between bands is already over 1 at 0.3 eV, the lowest energy that is looked at, so no onset is given. A clear window, in which it stays under 1 just above the plasmon, is looked for only where the plasmon lies under 5 eV.", "The absorption of a small sphere of it in water has no strong, clear peak between 0.5 and 5 eV, but rises to 104 μm² per μm³ by 5 eV. The sphere's plasmon needs ε₁ near −3.5 and a small ε₂."]}, "run_times": {"this_property": ["r²SCAN+rVV10 single point with independent-particle optics (17 atoms, 5×5×5 k-mesh, 290 bands, k·p interpolation between the k-points): 3.5 min on 4 vCPUs (Intel Xeon)."]}}